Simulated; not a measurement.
{"formula": "Ba5P4", "space_group": "Cmce", "property": "lattice thermal conductivity", "of": {"temperature_K": 600}, "method": {"name": "the phonons' Boltzmann equation by relaxation times, with three-phonon and isotope scattering, and wave-like tunnelling between branches, on forces from r²SCAN+rVV10", "program": "The DFT code and phono3py 4.13, with our own scripts for the force constants", "known_error": "In our tests near 300 K, some in PBEsol, crystals that were too anharmonic for this method or had imaginary modes came out at 0.3 to 4 times the measured value."}, "notes": ["An element's sites are numbered in the order in which the structure lists them.", "Wavevectors q are in the reciprocal axes of the conventional cell.", "The remaining notes are on the crystal's structure and ground state.", "The gap in r²SCAN+rVV10 is typically 20 to 30% too narrow, by our tests."], "caution": "Some of these results are doubtful; see the notes after them.", "structure": {"cell": {"a": 16.526, "b": 8.346, "c": 8.429}, "sites": [["Ba", "4a", 0, 0, 0], ["Ba", "16g", 0.1471, 0.1686, 0.3359], ["P", "8d", 0.1975, 0, 0], ["P", "8f", 0, 0.0977, 0.5961]], "relaxed_in": "r²SCAN+rVV10", "starting_structure": "a calculated one from the Materials Project"}, "values": {"conductivity_W_per_m_K": null}, "ground_state": {"method": "r²SCAN+rVV10", "program": "dft", "energy_above_hull_meV_per_atom": 0, "magnetic_order": "none"}, "notes_on_the_results": {"notes": ["The conductivity isn't settled, since the fitted force constants give imaginary phonons, among them one of 4i cm⁻¹ at the zone-boundary point q = (1, 0, 0) (in the Brillouin zone of Cmce), with 87% of its kinetic energy on Ba (79% on Ba2) and 13% on P, which may be the fit's error or a real instability.", "With the imaginary modes simply left out, phono3py gives 0.76 W/(m K) at 600 K, as a mean over directions, with principal values from 0.73 to 0.79. That is by relaxation times and tunnelling, and without four-phonon scattering. It may be far off, and counts as no value. In our test in DFT, five real crystals with modes of up to 110i cm⁻¹ came out at 0.3 to 1.9 times their measured conductivities.", "Its harmonic spectrum, by frozen waves, leaves it unsettled whether any mode is imaginary. The lowest came out at 6i cm⁻¹ at the zone-boundary point q = (1, 0, 0)."]}, "run_times": {"this_property": ["Drawing of randomly displaced supercells: 2 s on 4 vCPUs (AMD EPYC).", "r²SCAN+rVV10 single point, 82 runs: from 9 s (54 atoms, 4 k-points) to 38 s (90 atoms, 2×2×2 k-mesh) on 16 vCPUs, summing to 26 min.", "r²SCAN DFPT permittivity and Born charges with their ground state (18 atoms, 48 k-points, further k-points of its own for the field's response): 50 s on 16 vCPUs (AMD EPYC).", "phono3py, harmonic phonons, after a fit of force constants to given forces (18 atoms, 294 q-points): 99 s on 16 vCPUs (AMD EPYC).", "phono3py, phonon Boltzmann transport by relaxation times with three-phonon scattering, after a fit of force constants to given forces (18 atoms, 294 q-points): 4.2 min on 16 vCPUs (AMD EPYC).", "Together these used 8.8 vCPU-hours."]}}